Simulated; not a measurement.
{"formula": "Ge2TeS2", "space_group": "Cc", "property": "electronic permittivity and Born charges", "method": {"name": "HSE06 perturbation theory, with the ions held, on the structure from r²SCAN+rVV10", "program": "dft", "known_error": "In our tests of HSE06 on 19 crystals without moments, the electronic permittivity was typically 2% from the measured one, and at worst 35% too low."}, "notes": ["The indices and the reflectance, at normal incidence, hold well below the gap and above the vibrations, and the polarisability is by Clausius and Mossotti's relation. A single permittivity is a mean over directions, and the single index and the reflectance follow from the mean electronic permittivity. The principal indices are listed lowest first, and the birefringence is their spread.", "Tensors have x along a and y in the plane of a and b, and a Born tensor is that of the atom at its site's listed position, with a row for each direction of the field. An element's sites are numbered in the structure's order.", "The structure's stability wasn't tested in HSE06.", "The values leave out spin–orbit coupling.", "The remaining notes are on the crystal's structure and ground state.", "The gap in r²SCAN+rVV10 is typically 20 to 30% too narrow, by our tests."], "caution": "Some of these results are doubtful; see the notes after them.", "structure": {"cell": {"a": 9.668, "b": 14.206, "c": 6.706, "beta": 135.03}, "sites": [["Ge", "4a", 0, 0.0596, 0], ["Ge", "4a", 0.229, 0.2313, 0.1463], ["Te", "4a", 0.3291, 0.4151, -0.0218], ["S", "4a", 0.3203, 0.0742, 0.2941], ["S", "4a", 0.4578, 0.2965, 0.6099]], "relaxed_in": "r²SCAN+rVV10", "starting_structure": "a calculated one from the Alexandria database"}, "values": {"electronic_permittivity": 6.0, "refractive_index": 2.45, "principal_refractive_indices": [2.194, 2.427, 2.704], "birefringence": 0.51, "reflectance_below_the_gap": 0.177, "electronic_polarisability_Å3_per_formula_unit": 24.3, "electronic_permittivity_tensor": [[5.85, 0, -0.19], [0, 7.31, 0], [-0.19, 0, 4.85]], "born_charges_e": [{"site": "Ge1", "mean": 2.38, "tensor": [[2.18, 1.11, -0.49], [0.88, 2.74, 1.12], [-0.28, -0.83, 2.21]]}, {"site": "Ge2", "mean": 1.91, "tensor": [[1.69, 0.97, 0.48], [0.63, 2.3, 0.15], [0.91, 0.87, 1.72]]}, {"site": "Te", "mean": -0.44, "tensor": [[-0.34, 0.65, 0.71], [0.43, 0.29, 0.21], [0.42, 0.02, -1.26]]}, {"site": "S1", "mean": -1.76, "tensor": [[-1.33, -1.11, -0.28], [-0.84, -2.87, -0.04], [-0.59, -0.04, -1.07]]}, {"site": "S2", "mean": -2.09, "tensor": [[-2.2, 0.38, -0.42], [0.69, -2.46, -0.28], [-0.46, -0.4, -1.6]]}]}, "ground_state": {"method": "r²SCAN+rVV10", "program": "dft", "energy_above_hull_meV_per_atom": 159, "magnetic_order": "none"}, "notes_on_the_results": {"notes": ["Where the gap without exact exchange is narrow or closed, as it is here, HSE06's electronic permittivity can be far off."]}, "run_times": {"this_property": ["HSE06 single point (10 atoms, 16 k-points): 17 s on 16 vCPUs (AMD EPYC).", "HSE06 DFPT permittivity and Born charges with their ground state (10 atoms, 16 k-points, further k-points of its own for the field's response): 2.0 min on 16 vCPUs (AMD EPYC).", "Together these used 36 vCPU-minutes."]}}